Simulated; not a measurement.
{"molecule": "NbH3", "what": "How niobium trihydride ionises, takes up an electron and breaks into ions, in the gas", "formula": "H3Nb", "about": "Each species is calculated as one molecule in vacuum, in its lowest form found. Molecules are chosen to fill series, and some have never been made.", "series": ["The ions of MH3, in the gas", "The ions of NbX3, in the gas", "The ions of NbHₙ, in the gas", "Ions by the loss of H from MH3, in the gas", "Ions by the loss of X from NbX3, in the gas", "Ions by the loss of H from NbHₙ, in the gas"], "method": {"program": "PySCF 2.15.1, with density fitting. Our own code converges most of its orbitals, by direct minimisation, moves the atoms, and does some of its sums in a faster order.", "structures": "Relaxed in ωB97X-D3(BJ) and def2-TZVP (def2-SVP on C and H past 12 atoms), with core potentials beyond Kr, and with diffuse s and p functions for an anion. Differences of its forces gave the harmonic vibrations. Hirshfeld's charges and spins rest on spherical, spin-restricted Hartree–Fock atoms in their ground configurations, with fractional fillings.", "search": "A neutral's shapes, conformers and spins were searched with the learned potential OrbMol-v2, and then with DFT. Each ion was relaxed in its likely spins, first in def2-SVP, from the neutral's structure, from forms that the potential proposed and, with up to 8 atoms, from stretched and bent ones. It's the lowest form that any start reached, even if its bonds changed. Other isomers weren't searched for, and may lie lower.", "energies": "Differences of single points on those structures, with all electrons and scalar relativity (X2C), in x2c-TZVPPall with diffuse s, p and d functions (on H, x2c-TZVPall with a diffuse s). Each electronic state is the lowest found in ωB97X-D3(BJ), and the other methods start from it. Open shells are unrestricted, and so is a singlet where that was found to lower it. The main method is ωB97M-V, whose VV10 term is added after convergence, and B2GP-PLYP is a double hybrid. Each species has the spin that is lowest in ωB97M-V, unless all three other functionals put another lower. PBE0, and r²SCAN more so, tend to spread a hole or an extra electron too widely, which makes such ions too stable. An anion counts only if it holds its electron, in ωB97M-V and at its own structure, since the energy of one that doesn't depends on the basis.", "CCSD(T)": "On BHandHLYP's determinant of the same state, in x2c-QZVPPall with diffuse s to f functions (on H, x2c-TZVPPall with diffuse s and p). The empty orbitals are cut to the natural ones with fillings over about 10⁻⁴, and MP2 adds the rest. The valence is correlated, with the outer core of groups 1 to 12 and the filled d shell of groups 13 and 14. It isn't extrapolated to a complete basis.", "shared_terms": "Every method's value includes the same spin–orbit shift, from two-component X2C with Boettger's screening, in a split-valence basis, with 30% exact and 70% non-collinear Slater exchange, whose spin part is scaled where a transition metal's spin would otherwise change. In tests that scaling itself lowered a state by up to 0.14 eV (2% of an ionisation energy), and which states had it isn't recorded. The shift can also miss much of a degenerate level's lowering, which matters most in small radicals of heavy metals. Adiabatic values and thresholds are for 0 K, with the same unscaled zero-point energies. Vertical ones have none. An affinity is positive where the anion lies below the neutral."}, "checks_against_measurements": ["On 24 measured vertical ionisation energies of transition metals' compounds (d⁰ and d¹⁰ halides and oxides, metallocenes and two carbonyls), ωB97M-V is off by a mean of 0.22 eV (2.3%), which passes the limit of 5% that was set beforehand, as do its trends. It had no case like this one, so this counts as unchecked.", "On 23 measured adiabatic ionisation energies of transition metals' compounds (small oxides, carbonyls, Cp compounds and three monofluorides), ωB97M-V is off by a mean of 0.22 eV (2.9%), which passes the limit of 5% that was set beforehand, as do its trends. It had no case like this one, so this counts as unchecked.", "On 36 measured adiabatic electron affinities of transition metals' compounds (mostly oxides and carbonyls, with only two halides), ωB97M-V is off by a mean of 0.20 eV (9.8%), which passes the limit of 12% that was set beforehand, as do its trends. It had no case like this one, so this counts as unchecked.", "On 14 measured vertical detachment energies (two thirds of them of metal halides' closed-shell anions), ωB97M-V is off by a mean of 0.13 eV (2.7%), but that is too few to judge. It gave no value for 1 more. Its mean signed error is -2.0%, and its largest is 0.22 eV. Its differences between related molecules are 17% off, and 5 of the 5 that are clearly not zero have the right sign. The other methods' mean errors are PBE0-D3(BJ) 11.1% on 14, r²SCAN-D4 15.0% on 14, B2GP-PLYP-D3(BJ) 5.4% on 14, CCSD(T) 1.2% on 14.", "On 16 measured thresholds of dissociative ionisation (of halomethanes, three hydrides and three carbonyls), ωB97M-V is off by a mean of 0.25 eV (2.1%), which passes the limit of 3% that was set beforehand, as do its trends. It had no case like this one, so this counts as unchecked.", "Vertical affinities and the other thresholds have no check of their own."], "check_of_the_search": "120 of these molecules, of up to 25 atoms, were drawn at random and calculated again from other starts, with twice the search. Of 63 main-group ones, 59 kept their ionisation energies and adiabatic affinity within 0.05 eV (about 0.5% of an ionisation energy), and in 1 a value changed by over 0.2 eV or only one search found the ion. Of 57 with a transition metal, 54 kept their ionisation energies and adiabatic affinity within 0.05 eV (about 0.5% of an ionisation energy), and in none a value changed by over 0.2 eV or only one search found the ion.", "check_in_a_second_code": "Psi4 1.11 repeated ωB97M-V's single points for 56 small molecules drawn at random, from its own first guess and with no search for the electronic state. Of 99 adiabatic ionisation energies and affinities, 88 agree within 0.02 eV (about 0.2% of an ionisation energy, or 1% of an affinity), and 9 differ by over 0.1 eV. In 8 of those Psi4's total energies are the higher, as they would be if it stopped in a higher state. The median difference is 0.3 meV. ", "doubts": ["Some of these results are doubtful; see the notes after them."], "ionisation": {"vertical_ionisation_energy": {"eV": {"ωB97M-V": 8.31, "PBE0-D3(BJ)": 8.33, "r²SCAN-D4": 8.34, "B2GP-PLYP-D3(BJ)": 8.3, "CCSD(T)": 8.26}, "agreement": "They agree on its sign, and span 0.08 eV (1% of ωB97M-V's).", "of_which_eV": {"spin–orbit": 0.01}}, "adiabatic_ionisation_energy": {"eV": {"ωB97M-V": 8.01, "PBE0-D3(BJ)": 8.06, "r²SCAN-D4": 8.12, "B2GP-PLYP-D3(BJ)": 8.0, "CCSD(T)": 7.99}, "agreement": "They agree on its sign, and span 0.13 eV (2% of ωB97M-V's).", "of_which_eV": {"zero-point": 0.05, "spin–orbit": 0.02}}, "the_ion's_relaxation_from_the_neutral's_structure_in_ωB97M-V_eV": -0.36, "the_orbital_that_is_emptied_in_ωB97M-V": {"percent_on": {"Nb 4d": 97}, "rms_radius_Å": 1.2, "without_that_electron_it_is_a": "doublet"}}, "attachment": {"vertical_electron_affinity": {"eV": {"ωB97M-V": 1.14, "PBE0-D3(BJ)": 1.24, "r²SCAN-D4": 1.27, "B2GP-PLYP-D3(BJ)": 1.14, "CCSD(T)": 1.24}, "agreement": "They agree on its sign, and span 0.13 eV (11% of ωB97M-V's).", "of_which_eV": {"spin–orbit": -0.04}}, "adiabatic_electron_affinity": {"eV": {"ωB97M-V": 1.32, "PBE0-D3(BJ)": 1.39, "r²SCAN-D4": 1.44, "B2GP-PLYP-D3(BJ)": 1.27, "CCSD(T)": 1.38}, "agreement": "They agree on its sign, and span 0.17 eV (13% of ωB97M-V's).", "of_which_eV": {"zero-point": 0.06, "spin–orbit": -0.03}}, "anion's_vertical_detachment_energy": {"eV": {"ωB97M-V": 1.43, "PBE0-D3(BJ)": 1.49, "r²SCAN-D4": 1.53, "B2GP-PLYP-D3(BJ)": 1.38, "CCSD(T)": 1.47}, "agreement": "They agree on its sign, and span 0.15 eV (10% of ωB97M-V's).", "of_which_eV": {"spin–orbit": -0.01}}, "the_ion's_relaxation_from_the_neutral's_structure_in_ωB97M-V_eV": -0.12, "the_extra_electron's_orbital_in_the_relaxed_anion_in_ωB97M-V": {"percent_on": {"Nb 4d": 73, "Nb 5s": 23, "beyond the free atoms' filled and partly filled shells": 4}, "rms_radius_Å": 1.7, "without_that_electron_it_is_a": "triplet"}}, "breaking": {"a_threshold_is": "The least energy that an electron has to bring, for two parts at rest in their lowest forms. An ion can appear later than that, since no barrier or rate of breaking is calculated, and attachment happens only at the molecule's resonances, which aren't calculated either. A negative threshold means that the step gives out energy. To break a bond into neutrals or an ion pair, an electron usually has to excite the molecule first, which can take several eV more than the energy given. Only the breaks that are listed were calculated, and another, such as one within a ligand or the loss of H2 or HX, may need less.", "breaks": [{"parts": [{"species": "NbH2", "name": "niobium dihydride", "spins": {"NbH2": "quartet", "NbH2⁺": "quintet", "NbH2⁻": "quintet"}, "in_ωB97M-V_eV": {"adiabatic ionisation energy, to NbH2⁺ (rearranged)": 7.02, "adiabatic electron affinity": 0.94}, "notes": ["NbH2⁺ has 1 new H–H contact at a bonding distance (0.78 Å).", "In the search's def2-SVP, the lowest form with the neutral's bonds is a triplet 0.2 eV higher, which may not be a minimum."]}, {"species": "H", "name": "hydrogen atom", "spins": {"H": "doublet", "H⁺": "singlet", "H⁻": "singlet"}, "in_ωB97M-V_eV": {"adiabatic ionisation energy": 13.45, "adiabatic electron affinity": 0.76}}], "thresholds": [{"bond dissociation energy at 0 K": "NbH3 → NbH2 + H", "eV": {"ωB97M-V": 2.78, "PBE0-D3(BJ)": 2.63, "r²SCAN-D4": 2.67, "B2GP-PLYP-D3(BJ)": 2.67, "CCSD(T)": 2.73}, "agreement": "They agree on its sign, and span 0.15 eV (5% of ωB97M-V's).", "of_which_eV": {"zero-point": -0.17, "spin–orbit": 0.02}}, {"dissociative ionisation": "e⁻ + NbH3 → NbH2⁺ (rearranged) + H + 2 e⁻", "eV": {"ωB97M-V": 9.8, "PBE0-D3(BJ)": 9.69, "r²SCAN-D4": 9.85, "B2GP-PLYP-D3(BJ)": 9.69, "CCSD(T)": 9.84}, "agreement": "They agree on its sign, and span 0.16 eV (2% of ωB97M-V's).", "of_which_eV": {"zero-point": -0.06, "spin–orbit": 0.02}, "dissociation_energy_of_NbH3⁺_into_these_in_ωB97M-V_eV": 1.79}, {"dissociative ionisation": "e⁻ + NbH3 → NbH2 + H⁺ + 2 e⁻", "eV": {"ωB97M-V": 16.23, "PBE0-D3(BJ)": 16.26, "r²SCAN-D4": 16.28, "B2GP-PLYP-D3(BJ)": 16.24, "CCSD(T)": 16.33}, "agreement": "They agree on its sign, and span 0.10 eV (1% of ωB97M-V's).", "of_which_eV": {"zero-point": -0.17, "spin–orbit": 0.02}, "dissociation_energy_of_NbH3⁺_into_these_in_ωB97M-V_eV": 8.22}, {"dissociative attachment": "e⁻ + NbH3 → NbH2⁻ + H", "eV": {"ωB97M-V": 1.84, "PBE0-D3(BJ)": 1.57, "r²SCAN-D4": 1.56, "B2GP-PLYP-D3(BJ)": 1.8, "CCSD(T)": 1.74}, "agreement": "They agree on its sign, and span 0.28 eV (15% of ωB97M-V's).", "of_which_eV": {"zero-point": -0.21, "spin–orbit": 0.04}, "dissociation_energy_of_NbH3⁻_into_these_in_ωB97M-V_eV": 3.16}, {"dissociative attachment": "e⁻ + NbH3 → NbH2 + H⁻", "eV": {"ωB97M-V": 2.02, "PBE0-D3(BJ)": 2.04, "r²SCAN-D4": 1.99, "B2GP-PLYP-D3(BJ)": 2.16, "CCSD(T)": 2.01}, "agreement": "They agree on its sign, and span 0.17 eV (8% of ωB97M-V's).", "of_which_eV": {"zero-point": -0.17, "spin–orbit": 0.02}, "dissociation_energy_of_NbH3⁻_into_these_in_ωB97M-V_eV": 3.34}, {"ion pair": "e⁻ + NbH3 → NbH2⁺ (rearranged) + H⁻ + e⁻", "eV": {"ωB97M-V": 9.04, "PBE0-D3(BJ)": 9.11, "r²SCAN-D4": 9.17, "B2GP-PLYP-D3(BJ)": 9.19, "CCSD(T)": 9.12}, "agreement": "They agree on its sign, and span 0.15 eV (2% of ωB97M-V's).", "of_which_eV": {"zero-point": -0.06, "spin–orbit": 0.02}}]}], "notes": ["In ωB97M-V the lowest dissociative ionisation here is e⁻ + NbH3 → NbH2⁺ (rearranged) + H + 2 e⁻, at 9.80 eV. It's the lowest in the other methods too.", "Of the thresholds given, the lowest whose ion keeps its own bonds is e⁻ + NbH3 → NbH2 + H⁺ + 2 e⁻, at 16.23 eV.", "In ωB97M-V the lowest dissociative attachment here is e⁻ + NbH3 → NbH2⁻ + H, at 1.84 eV. It's the lowest in the other methods too."]}, "structures": [{"species": "NbH3", "spin": "triplet", "⟨S²⟩_in_ωB97M-V": 2.01, "spins_relaxed": ["singlet", "triplet"], "electronic_energies_of_other_low_spins_over_this_one_eV": {"singlet": {"ωB97M-V": 0.3, "PBE0-D3(BJ)": 0.31, "r²SCAN-D4": 0.28, "B2GP-PLYP-D3(BJ)": 0.27, "note": "This is a mixture of spins (⟨S²⟩ is 1.00 in ωB97M-V), so the pure singlet's gap may differ much. It's probably about twice as large."}}, "starts_relaxed": {"by the learned potential": 22, "by DFT": 10}, "in_ωB97X-D3(BJ)": {"parts": [{"part": "Nb", "count": 1, "Hirshfeld_charge_e": 0.61, "Hirshfeld_spin": 1.95}, {"part": "H", "count": 3, "distances_Å": {"Nb–H": 1.79}, "Hirshfeld_charge_e": -0.2, "Hirshfeld_spin": 0.01}], "angles_degrees": {"H–Nb–H": [120]}, "zero_point_energy_eV": 0.416, "harmonic_wavenumbers_cm⁻¹": "93i 736 736 1727 1727 1788", "atoms_Å": "Nb 0.000 0.000 0.000; H 0.409 -1.741 0.077; H -1.615 0.513 -0.577; H 1.226 1.229 0.438"}}, {"species": "NbH3⁺", "spin": "doublet", "⟨S²⟩_in_ωB97M-V": 0.76, "spins_relaxed": ["doublet", "quartet"], "starts_relaxed": {"by the learned potential": 22, "by DFT": 8}, "in_ωB97X-D3(BJ)": {"parts": [{"part": "Nb", "count": 1, "Hirshfeld_charge_e": 1.19, "Hirshfeld_spin": 1.0}, {"part": "H", "count": 2, "distances_Å": {"Nb–H": 1.698}, "Hirshfeld_charge_e": -0.06, "Hirshfeld_spin": 0.0}, {"part": "H", "count": 1, "distances_Å": {"Nb–H": 1.722}, "Hirshfeld_charge_e": -0.07, "Hirshfeld_spin": -0.01}], "angles_degrees": {"H–Nb–H": [66, 113]}, "zero_point_energy_eV": 0.468, "harmonic_wavenumbers_cm⁻¹": "442 496 682 1941 1972 2015", "atoms_Å": "Nb 0.000 0.000 0.000; H 1.074 -1.199 -0.539; H -1.135 0.482 -1.202; H 1.572 0.562 -0.310"}}, {"species": "NbH3⁻", "spin": "quartet", "⟨S²⟩_in_ωB97M-V": 3.76, "spins_relaxed": ["doublet", "quartet"], "electronic_energies_of_other_low_spins_over_this_one_eV": {"doublet": {"ωB97M-V": 0.54, "PBE0-D3(BJ)": 0.55, "r²SCAN-D4": 0.46, "B2GP-PLYP-D3(BJ)": 0.49, "note": "This is a mixture of spins (⟨S²⟩ is 1.76 in ωB97M-V), so the pure doublet's gap may differ much."}}, "starts_relaxed": {"by the learned potential": 36, "by DFT": 14}, "in_ωB97X-D3(BJ)": {"parts": [{"part": "Nb", "count": 1, "Hirshfeld_charge_e": -0.13, "Hirshfeld_spin": 2.9}, {"part": "H", "count": 3, "distances_Å": {"Nb–H": 1.872}, "Hirshfeld_charge_e": -0.29, "Hirshfeld_spin": 0.04}], "angles_degrees": {"H–Nb–H": [115, 116]}, "zero_point_energy_eV": 0.357, "harmonic_wavenumbers_cm⁻¹": "376 507 508 1438 1438 1497", "atoms_Å": "Nb 0.000 0.000 0.000; H 0.646 -0.487 1.688; H 1.256 -0.026 -1.388; H -1.190 1.444 -0.019"}}], "notes_on_the_results": {"doubts": ["NbH3 keeps 1 imaginary mode, of up to 93i cm⁻¹, which pushing the atoms that way didn't remove."]}, "run_times": ["search over shapes, conformers and spins, with the learned potential OrbMol-v2, 2 runs (3 to 4 atoms): 14 to 16 s each on 4 vCPUs (AMD EPYC).", "ωB97X-D3(BJ) relaxations of a neutral species, with its vibrations, and its single points in four functionals and with spin–orbit coupling, and its ions at that structure, its Hartree–Fock orbitals and its dipole in small fields, in PySCF, 3 runs (1 to 4 atoms): 6 to 252 s each on 4 vCPUs (AMD EPYC).", "CCSD(T) in a quadruple-zeta basis, in PySCF, 9 runs (1 to 4 atoms): 4 to 90 s each on 4 vCPUs (AMD EPYC).", "search over the ions' shapes, conformers and spins, with the learned potential OrbMol-v2, 2 runs (3 to 4 atoms): 15 to 37 s each on 4 vCPUs (AMD EPYC).", "ωB97X-D3(BJ) relaxations of a cation, with its vibrations, and its single points in four functionals and with spin–orbit coupling, in PySCF, 3 runs (1 to 4 atoms): 4 to 245 s each on 4 vCPUs (AMD EPYC, Intel Xeon).", "ωB97X-D3(BJ) relaxations of an anion, with its vibrations, and its single points in four functionals and with spin–orbit coupling, in PySCF, 3 runs (1 to 4 atoms): 4 to 305 s each on 4 vCPUs (AMD EPYC)."]}